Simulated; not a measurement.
{"formula": "Li2Cu2HfTe4", "space_group": "C2/m", "property": "Bader charges", "method": {"name": "r²SCAN+rVV10, with Bader's analysis of the density", "program": "our DFT code", "known_error": "In our tests on over 100 crystals, our DFT code's and VASP's mean charges of an element differed by 0.01 e in the median, and by about 0.3 e at most, in perchlorates, where our DFT code's match a calculation with all the electrons."}, "notes": ["Sites are numbered by element in the order of the structure's list, and are given only where an element's atoms differ by 0.05 e or more.", "A Bader charge is not an oxidation state: in a salt it's usually smaller, and in an alloy it also counts how the atoms share the space.", "Our own script averages the atoms' charges, and gives any maximum of the density on a bond between two like atoms of a non-metal or metalloid to those atoms.", "Electrons between the atoms, as in an electride, count as an atom's unless the density has a maximum there.", "The values leave out spin–orbit coupling.", "The remaining notes are on the crystal's structure and ground state.", "r²SCAN+rVV10 puts Cu's and Ag's filled d levels too high, so such a compound's gap is typically 0.6 to 1.1 eV too narrow, and can close."], "values": {"mean_charges_e": {"Li": 0.9, "Cu": 0.05, "Hf": 1.83, "Te": -0.93}, "charges_of_unlike_sites_e": {"Te1": -0.81, "Te2": -1.05}, "mean_basin_volumes_Å3": {"Li": 4.2, "Cu": 14.6, "Hf": 14.8, "Te": 39.7}}, "structure": {"cell": {"a": 15.016, "b": 4.011, "c": 7.996, "beta": 118.57}, "sites": [["Li", "4i", 0.1299, 0, 0.691], ["Cu", "4i", 0.3135, 0, 0.013], ["Hf", "2a", 0, 0, 0], ["Te", "4i", 0.2195, 0, 0.2243], ["Te", "4i", 0.4943, 0, 0.7348]], "relaxed_in": "r²SCAN+rVV10", "starting_structure": "a calculated one from the Alexandria database"}, "ground_state": {"method": "r²SCAN+rVV10", "program": "our DFT code", "energy_above_hull_meV_per_atom": 66, "magnetic_order": "none"}, "run_times": {"this_property": ["Our DFT code, r²SCAN+rVV10 single point with Bader charges (9 atoms, 480 k-points): 19 s on 16 vCPUs (Intel Xeon)."]}}